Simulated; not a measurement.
{"formula": "ZrMo3B2C2", "space_group": "Amm2", "property": "optical response and colour of a metal", "method": {"name": "r²SCAN", "program": "dft", "known_error": "In our tests on 21 metals, its reflectance near 633 nm missed the measured one by 4 percentage points in the median, but by 19 to 28 in copper, TiN and AuAl₂, and in an earlier test by 38 in VN."}, "notes": ["The spectrum is that of independent particles, without local fields or spin–orbit coupling. The free electrons' damping isn't calculated, but taken as 0.1 eV. The transitions between bands are smeared by 0.1 eV, and their lifetimes, which would smooth peaks and dips, are left out.", "A reflectance is a flat surface's at normal incidence, and the colour is that of its mirror reflection in daylight. They and ε are means over polarisations. The film is free-standing and has that mean ε, and the sunlight is AM1.5G. The sphere is far smaller than the wavelength, and a value for a range is a mean over photon energy.", "The lowest plasmon is taken as the first energy at which ε₁ rises through zero with an ε₂ under 2, or under 5 if that zero is sharp. The strongest peak of energy loss can lie far higher. Over 8 eV ε₁ often grazes zero, so the plasmon can be many eV wide, and another zero could have counted. Its energy hasn't been tested against measurement."], "values": {"unscreened_plasma_energy_of_free_electrons_eV": 4.38, "least_unscreened_plasma_energy_over_polarisations_eV": 2.41, "polarisation_of_plasmon_and_onset": "along a", "lowest_plasmon_eV": 23.46, "interband_onset_eV": null, "reflectance_percent": {"450 nm": 49, "550 nm": 52, "633 nm": 53, "650 nm": 53}, "permittivity_at_633_nm": {"ε1": 3.1, "ε2": 21}, "interband_ε2": {"0.5 eV": 41, "0.75 eV": 51, "1 eV": 48, "1.25 eV": 36, "1.5 eV": 27, "2 eV": 21, "3 eV": 17, "5 eV": 13}, "colour_CIELAB": {"L*": 78, "a*": -3, "b*": 3, "C*": 4}, "sunlight_absorbed_by_an_opaque_piece_percent": 42, "daylight_through_a_10_nm_film_percent": 21, "width_of_hyperbolic_range_eV": 0.0, "absorption_of_a_small_sphere_in_water_um2_per_um3": {"400 to 700 nm": 13, "700 to 1350 nm": 4.6}, "mean_interband_ε2_from_800_to_2500_nm": 42}, "structure": {"cell": {"a": 3.154, "b": 3.182, "c": 17.535}, "sites": [["Zr", "2a", 0, 0, 0], ["Mo", "2a", 0, 0, 0.2424], ["Mo", "2b", 0.5, 0, 0.3801], ["Mo", "2b", 0.5, 0, 0.6264], ["B", "2a", 0, 0, 0.8422], ["B", "2b", 0.5, 0, 0.784], ["C", "2a", 0, 0, 0.1273], ["C", "2b", 0.5, 0, 0.5041]], "relaxed_in": "r²SCAN", "starting_structure": "a calculated one from the Materials Project"}, "ground_state": {"method": "r²SCAN", "program": "dft", "energy_above_hull_meV_per_atom": 63, "magnetic_order": "none"}, "notes_on_the_results": {"notes": ["The free electrons' plasma energy is 4.38 eV (5.1 along a, 5.1 along b and 2.4 along c). The plasmon is given for light polarised along a, where the crystal conducts best. That polarisation's ε₁ first rises through zero at 1.84 eV, but with an ε₂ of 21 that is too damped to count as a plasmon. The lowest zero that is sharp, or has little loss, is the plasmon at 23.46 eV.", "Up to 8 eV, the mean ε₂ of the transitions between bands has a local peak of 51 at 0.8 eV. For light polarised along a, the ε₂ of the transitions between bands is already over 1 at 0.3 eV, the lowest energy that is looked at, so no onset is given. A clear window, in which it stays under 1 just above the plasmon, is looked for only where the plasmon lies under 5 eV.", "At 633 nm, depending on the polarisation, it reflects 54% along a, 51% along b and 52% along c, a contrast of 3 points.", "The absorption of a small sphere of it in water has no strong, clear peak between 0.5 and 5 eV, but rises to 37 μm² per μm³ by 5 eV. The sphere's plasmon needs ε₁ near −3.5 and a small ε₂.", "From 0.3 eV, the lowest energy that is looked at, to 1.84 eV, ε₁ is negative for one polarisation and positive for another, and that is the widest of several such stretches. But to count as hyperbolic it has to be larger in size than ε₂ in both, and no such range is 0.05 eV wide. Within that stretch it comes nearest at 0.45 eV, where ε is −75 + 61i along a, −68 + 64i along b and 47 + 49i along c."]}, "run_times": {"this_property": ["r²SCAN single point with independent-particle optics (8 atoms, 720 k-points, 360-point k-mesh for the optics, 86 bands, k·p interpolation between the k-points): 63 s on 4 vCPUs (AMD EPYC)."]}}